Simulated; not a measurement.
{"material": "amorphous SiO₂/largely crystalline HfO₂ with an oxide layer of 75% Cs and 25% Ga", "family": "dipole layers between amorphous silica and largely crystalline hafnia", "design": {"dopant": "Ga", "codopant": "Cs", "share": 75}, "added_cations_1e14_per_cm2": {"Cs": 5.44, "Ga": 1.81}, "method": "Learned potentials made this structure. NEP89 quenched the two films, and PET-MAD relaxed them, and then, with every mass set to 25 u, melted the middle of the stack at 5000 K, held it at 3200 K for 4.5 ps, cooled it to 1400 K in 9 ps and then to 100 K, and relaxed it. r²SCAN at 500 eV (PAW, Γ point, dipole correction) then relaxed it for up to 12 steps, towards 0.12 eV/Å. Atoms tagged 0 stayed where the potentials put them, and those tagged 2 moved as one body. The undoped stacks' and crystalline oxides' values were calculated beforehand in the DFT code, with the same PAW files. A threshold shift is the vacuum step of a blank, which is the same stack with a layer of HfO₂, less this stack's.", "check_against_measurements": "This method missed its check: for six elements, differences between mean shifts were 0.32 V off, where 0.25 was allowed and predicting no change gives 0.44. That supports a large change's direction, and not its size. The other quantities are unchecked. No measured shift was compared for Cs. No measured shift was compared for Ga.", "limits": "There is no silicon channel, gate metal or fixed charge, and the layer was put at the interface by hand. The potentials have no explicit long-range electrostatics. PET-MAD's energies favour large dipoles more than r²SCAN's do, so it probably exaggerates differences between layers. The slab's free faces can set its gap. The melt's height is fixed by an assumed volume for each oxide, which the added thickness mostly repeats.", "note": "This is one small glass. Its step scatters from glass to glass by 0.6 to 1.2 V, depending on the layer, so only the mean of many is a prediction. A state's shares are as the DFT code divides it among the atoms, and another division would give other shares.", "zero_of_the_shifts": "The blank only adds HfO₂ to HfO₂, which should shift nothing, yet its vacuum step lies 0.26 ± 0.05 V from that of the stack with no layer, for an unknown cause. So the zero of these shifts is unsure by about that much, and those from the blank were mostly more negative than the measured ones.", "threshold_shift_of_all_cells_V": {"mean": -1.679, "standard_error": 0.126, "cells": 123, "mean_from_the_stack_with_no_layer": -1.419}, "left_out_of_the_mean_because": "the gap was under 0.2 eV", "r2SCAN": {"vacuum_step_hafnia_less_silica_eV": 0.453, "slab_gap_eV": 0.021, "highest_filled_state_shares": {"Si": 0.0, "O": 0.94, "Hf": 0.03, "Cs": 0.02, "Ga": 0.0}, "lowest_empty_state_shares": {"Si": 0.0, "O": 0.97, "Hf": 0.03, "Cs": 0.0, "Ga": 0.0}, "threshold_shift_V": -0.85, "largest_force_left_eV_per_angstrom": 0.075, "dopants": {"Cs": {"effective_coordination_number": 6.22, "oxygen_bond_angstrom": 3.103, "share_of_its_oxygens_on_Si": 0.5, "share_of_its_oxygens_on_Hf": 0.6}, "Ga": {"effective_coordination_number": 3.97, "oxygen_bond_angstrom": 1.84, "share_of_its_oxygens_on_Si": 0.88, "share_of_its_oxygens_on_Hf": 0.25}}, "Si_O_Si_bridges": 42, "oxygens_on_one_Si": 10, "O_O_bonds": 0}, "structure_from_the_learned_potentials": {"cell_angstrom": [10.5, 10.5, 31.0], "elements": "Si O O Si Si Si Si O O Si Si O Si O O O O O O Si O O Si O O O O Si O Si O Si O O O O O O Si O O O Si O Si O Si Si O Si O Si Si O O Si O O O O O O O Si O Si O O O O O O O O O O Hf O O O O O O Hf Hf O Hf Hf Hf Hf O Hf O O Hf Hf Hf O O O O O O Hf Hf O O O O O O O Hf O O Hf O O O O O Hf O Hf O O O O O O O Hf O Hf O Hf Hf O O O Hf O Hf Hf Cs Cs Ga Cs O Cs Cs O O Cs O Ga O O", "tags": "11100111110010101000110110011010100010101011100001110010100110110111010111121121121111111211121121112122112111212211122121112212122112112111221111111111111111", "positions_angstrom": [[9.553, 4.064, 11.62], [4.705, 4.898, 10.38], [8.702, 3.027, 15.363], [3.596, 3.694, 6.676], [5.059, 10.08, 8.496], [7.75, 5.716, 13.283], [3.692, 5.886, 11.136], [9.803, 0.148, 12.369], [9.674, 2.927, 12.78], [1.758, 8.473, 12.718], [6.963, 6.134, 8.264], [6.933, 4.547, 8.554], [9.931, 9.622, 11.131], [4.485, 0.013, 5.286], [6.585, 4.598, 12.99], [4.47, 0.942, 7.8], [1.985, 3.936, 12.854], [0.477, 1.61, 7.943], [4.698, 9.013, 7.348], [1.615, 8.083, 7.135], [4.072, 7.303, 10.484], [10.359, 5.9, 9.38], [4.222, 6.594, 6.629], [0.102, 4.527, 14.744], [8.282, 3.593, 10.69], [10.227, 4.294, 7.285], [6.672, 10.283, 8.663], [4.353, 8.771, 11.056], [4.999, 4.707, 15.055], [5.058, 1.201, 6.283], [9.064, 5.407, 12.365], [3.952, 9.093, 5.885], [10.03, 10.467, 9.762], [4.401, 7.62, 5.348], [2.312, 8.982, 5.926], [0.42, 6.954, 7.063], [1.539, 6.986, 13.254], [8.428, 6.353, 7.561], [4.421, 3.44, 9.761], [5.656, 6.439, 7.372], [0.768, 8.725, 11.41], [4.059, 3.789, 8.224], [2.97, 2.776, 12.318], [1.334, 9.513, 13.892], [7.283, 3.273, 9.48], [4.502, 2.638, 5.832], [7.608, 0.792, 7.764], [0.862, 3.185, 7.76], [8.03, 2.126, 8.635], [7.197, 7.856, 11.082], [4.438, 3.097, 12.997], [0.805, 4.864, 10.253], [9.959, 5.845, 7.802], [2.048, 3.235, 6.66], [8.581, 8.702, 11.042], [10.395, 0.1, 8.197], [6.981, 7.018, 9.683], [1.39, 3.783, 9.187], [3.802, 5.15, 6.028], [4.212, 9.84, 9.841], [3.294, 8.932, 12.261], [8.996, 0.065, 7.335], [3.306, 2.743, 10.695], [5.022, 4.557, 13.486], [0.916, 9.347, 7.936], [9.987, 3.046, 14.41], [5.844, 2.646, 9.929], [5.949, 8.892, 11.388], [6.688, 1.162, 6.448], [2.126, 5.651, 10.785], [2.917, 7.122, 7.544], [7.187, 7.056, 12.494], [3.92, 10.486, 21.81], [1.37, 3.536, 21.086], [1.3, 8.626, 21.13], [6.777, 0.289, 25.714], [2.404, 5.047, 17.485], [10.048, 8.738, 18.968], [8.706, 6.066, 24.074], [8.671, 5.188, 20.738], [2.396, 1.321, 12.627], [9.971, 4.025, 23.333], [8.144, 6.003, 14.789], [0.687, 10.141, 19.824], [9.149, 4.752, 16.64], [7.232, 7.253, 19.61], [4.455, 3.686, 19.587], [5.772, 6.752, 20.868], [0.169, 2.38, 22.303], [5.304, 5.866, 24.584], [9.174, 7.623, 21.907], [5.605, 2.355, 22.77], [4.333, 7.738, 19.781], [3.617, 9.457, 24.542], [7.206, 10.404, 21.066], [10.307, 5.96, 22.644], [7.643, 7.644, 23.368], [4.172, 2.7, 21.372], [8.974, 3.452, 18.368], [2.577, 10.018, 18.956], [6.689, 4.867, 25.558], [2.21, 6.614, 18.586], [0.409, 7.566, 23.838], [5.537, 9.908, 24.524], [2.362, 6.927, 20.59], [6.557, 8.55, 21.797], [7.45, 2.732, 23.624], [6.243, 6.165, 22.79], [5.751, 1.876, 15.878], [3.583, 7.558, 22.216], [2.029, 2.529, 23.459], [0.487, 6.17, 20.67], [2.781, 0.6, 23.286], [6.102, 7.936, 24.694], [6.058, 4.803, 20.292], [9.22, 6.969, 19.634], [6.893, 2.003, 21.094], [6.422, 0.321, 22.907], [4.662, 4.152, 23.561], [9.173, 10.187, 21.007], [3.55, 6.597, 25.086], [2.875, 4.077, 22.426], [3.584, 5.247, 20.79], [4.146, 9.692, 20.072], [8.585, 9.323, 23.985], [9.929, 0.857, 23.429], [5.994, 2.82, 18.631], [8.941, 2.453, 25.663], [9.439, 6.401, 17.72], [1.877, 5.692, 23.051], [4.497, 1.343, 24.11], [0.448, 3.071, 19.183], [0.43, 1.233, 18.583], [8.219, 0.981, 24.544], [7.243, 4.813, 17.055], [10.272, 9.352, 22.695], [8.343, 4.108, 24.759], [9.505, 2.572, 20.679], [1.184, 0.722, 21.544], [5.959, 10.252, 19.516], [2.5, 7.724, 23.842], [1.495, 9.656, 23.59], [7.768, 3.597, 19.986], [5.782, 3.616, 16.653], [1.254, 8.356, 16.664], [8.145, 0.792, 17.37], [0.831, 0.696, 13.289], [2.841, 1.256, 16.444], [2.416, 5.718, 15.645], [5.847, 7.266, 16.953], [8.938, 8.639, 14.494], [2.574, 3.306, 18.747], [4.121, 5.732, 12.713], [6.813, 1.377, 13.177], [4.391, 4.722, 17.727], [1.664, 5.324, 14.054], [0.382, 1.721, 14.716], [0.587, 4.167, 17.411]]}, "structure_after_r2SCAN": {"cell_angstrom": [10.5, 10.5, 31.0], "elements": "Si O O Si Si Si Si O O Si Si O Si O O O O O O Si O O Si O O O O Si O Si O Si O O O O O O Si O O O Si O Si O Si Si O Si O Si Si O O Si O O O O O O O Si O Si O O O O O O O O O O Hf O O O O O O Hf Hf O Hf Hf Hf Hf O Hf O O Hf Hf Hf O O O O O O Hf Hf O O O O O O O Hf O O Hf O O O O O Hf O Hf O O O O O O O Hf O Hf O Hf Hf O O O Hf O Hf Hf Cs Cs Ga Cs O Cs Cs O O Cs O Ga O O", "tags": "11100111110010101000110110011010100010101011100001110010100110110111010111121121121111111211121121112122112111212211122121112212122112112111221111111111111111", "positions_angstrom": [[9.56, 4.076, 11.595], [4.691, 4.889, 10.386], [8.645, 3.053, 15.29], [3.596, 3.694, 6.676], [5.059, 10.08, 8.496], [7.769, 5.741, 13.268], [3.687, 5.904, 11.113], [9.798, 0.161, 12.35], [9.694, 2.922, 12.737], [1.734, 8.473, 12.695], [6.963, 6.134, 8.264], [6.933, 4.547, 8.554], [9.927, 9.629, 11.115], [4.485, 0.013, 5.286], [6.595, 4.626, 13.011], [4.47, 0.942, 7.8], [1.996, 3.939, 12.828], [0.477, 1.61, 7.943], [4.698, 9.013, 7.348], [1.615, 8.083, 7.135], [4.069, 7.31, 10.442], [10.349, 5.906, 9.379], [4.222, 6.594, 6.629], [0.081, 4.519, 14.706], [8.29, 3.598, 10.672], [10.227, 4.294, 7.285], [6.672, 10.283, 8.663], [4.34, 8.768, 11.042], [4.929, 4.713, 15.017], [5.058, 1.201, 6.283], [9.08, 5.411, 12.362], [3.952, 9.093, 5.885], [10.024, 10.482, 9.757], [4.401, 7.62, 5.348], [2.312, 8.982, 5.926], [0.42, 6.954, 7.063], [1.504, 6.986, 13.216], [8.428, 6.353, 7.561], [4.419, 3.434, 9.756], [5.656, 6.439, 7.372], [0.761, 8.73, 11.379], [4.059, 3.789, 8.224], [2.979, 2.776, 12.297], [1.309, 9.517, 13.866], [7.282, 3.274, 9.469], [4.502, 2.638, 5.832], [7.608, 0.792, 7.764], [0.862, 3.185, 7.76], [8.03, 2.126, 8.635], [7.191, 7.869, 11.064], [4.457, 3.125, 12.944], [0.808, 4.878, 10.24], [9.959, 5.845, 7.802], [2.048, 3.235, 6.66], [8.569, 8.723, 11.032], [10.395, 0.1, 8.197], [6.979, 7.019, 9.679], [1.39, 3.783, 9.187], [3.802, 5.15, 6.028], [4.21, 9.852, 9.842], [3.283, 8.911, 12.253], [8.996, 0.065, 7.335], [3.303, 2.716, 10.675], [5.014, 4.587, 13.442], [0.916, 9.347, 7.936], [9.96, 3.041, 14.371], [5.848, 2.651, 9.938], [5.935, 8.885, 11.388], [6.688, 1.162, 6.448], [2.121, 5.667, 10.777], [2.917, 7.122, 7.544], [7.203, 7.069, 12.478], [3.786, 10.482, 21.722], [1.216, 3.579, 21.012], [1.075, 8.552, 21.046], [6.626, 0.296, 25.635], [2.313, 5.059, 17.413], [9.882, 8.82, 18.847], [8.556, 6.072, 23.995], [8.554, 5.211, 20.576], [2.416, 1.328, 12.658], [9.82, 4.032, 23.253], [8.176, 6.045, 14.775], [0.538, 10.185, 19.734], [9.06, 4.796, 16.537], [7.106, 7.194, 19.56], [4.328, 3.688, 19.542], [5.604, 6.74, 20.827], [0.022, 2.392, 22.26], [5.154, 5.872, 24.504], [9.017, 7.618, 21.833], [5.464, 2.351, 22.701], [4.179, 7.734, 19.707], [3.467, 9.464, 24.463], [7.066, 10.41, 20.998], [10.159, 5.982, 22.623], [7.493, 7.65, 23.288], [4.013, 2.703, 21.308], [8.844, 3.455, 18.266], [2.431, 10.013, 18.92], [6.538, 4.874, 25.478], [2.081, 6.613, 18.522], [0.258, 7.573, 23.759], [5.386, 9.915, 24.444], [2.262, 6.9, 20.501], [6.396, 8.544, 21.696], [7.3, 2.739, 23.545], [6.099, 6.159, 22.709], [5.701, 1.885, 15.809], [3.446, 7.561, 22.124], [1.878, 2.535, 23.379], [0.307, 6.178, 20.59], [2.63, 0.607, 23.207], [5.952, 7.943, 24.615], [5.961, 4.778, 20.26], [9.109, 7.056, 19.534], [6.758, 1.985, 21.0], [6.272, 0.328, 22.827], [4.512, 4.159, 23.481], [9.041, 10.216, 20.94], [3.4, 6.604, 25.006], [2.749, 4.083, 22.39], [3.487, 5.258, 20.73], [4.032, 9.692, 19.993], [8.435, 9.33, 23.906], [9.779, 0.864, 23.35], [5.895, 2.823, 18.566], [8.791, 2.459, 25.584], [9.318, 6.431, 17.66], [1.727, 5.698, 22.972], [4.347, 1.35, 24.031], [0.316, 3.115, 19.098], [0.268, 1.268, 18.526], [8.068, 0.988, 24.465], [7.139, 4.856, 16.968], [10.104, 9.354, 22.65], [8.193, 4.115, 24.68], [9.354, 2.674, 20.625], [1.068, 0.743, 21.444], [5.838, 10.251, 19.426], [2.35, 7.731, 23.762], [1.345, 9.662, 23.511], [7.595, 3.539, 19.848], [5.69, 3.668, 16.607], [1.136, 8.34, 16.548], [8.015, 0.763, 17.266], [0.829, 0.704, 13.262], [2.792, 1.234, 16.346], [2.383, 5.734, 15.596], [5.754, 7.332, 16.874], [8.753, 8.792, 14.421], [2.456, 3.311, 18.685], [4.129, 5.774, 12.69], [6.855, 1.444, 12.935], [4.308, 4.747, 17.702], [1.631, 5.331, 14.004], [0.342, 1.715, 14.698], [0.476, 4.233, 17.366]]}, "run_times": ["melt and quench of 2 cells with the learned potential PET-MAD, 64 runs (158 atoms): 3,193 to 6,081 s each on 4 vCPUs (AMD EPYC).", "r²SCAN relaxation, 125 runs (158 atoms): 126 to 1,366 s each on 16 vCPUs (AMD EPYC, Intel Xeon).", "HSE06 single point, 4 runs (158 atoms): 643 to 978 s each on 16 vCPUs (AMD EPYC, Intel Xeon)."]}